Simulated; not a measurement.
{"property": "how strain changes a hop's barrier", "host": "fcc Cu", "formula": "Cu", "defect": "Ni on a site of Cu paired with a vacancy of Cu", "symbol": "Ni_Cu–v_Cu", "method": "Plane-wave PAW DFT, in a supercell of 108 sites with 4×4×4 k-points, Methfessel–Paxton smearing of 0.2 eV and the defect's own symmetry, at 0 K and without vibrations, dispersion or spin–orbit coupling. The starts are the lowest form and the highest saddle of the lowest path for long-range travel that a search with elastic bands had found in r²SCAN, without strain and with an older build. That path keeps the vacancy within 3.6 Å of the guest. PBEsol relaxed the atoms to 0.005 eV/Å without strain, and to 0.01 at each strain of the series. The saddle, to twice those forces, came from a minimum-mode search on 2×2×2 k-points that tested its curvature and order once but not its ends, and was mostly followed by relaxations across that mode and our own Newton steps along it. r²SCAN and RPBE each moved the atoms again, without strain. Each method has its own lattice and elastic constants, and its cutoff's middle is 390 eV in PBEsol, 570 eV in r²SCAN and 390 eV in RPBE. Each relaxed cell was searched for lower electronic states of that symmetry. A strained one starts from the unstrained structure and magnetic order, so another form may come lower under strain. Dipoles come from the stress less the perfect supercell's, averaged over the defect's own symmetry.", "known_error": "This kind missed its check against measurements. The main methods missed five measured migration volumes, all small and four of them in metals, by 93% of their mean size on average, and one in its sign. PBEsol came within 15% on average of ten activation volumes of diffusion in Cu, Ag, Au and Al, but those are mostly the vacancy's formation. Five interstitials' anisotropies at rest in bcc metals came within 4% on average, though four were measured only as one range. No compound or saddle's anisotropy was checked. The k-mesh suits the barrier and the migration volume, in which its error mostly cancels, but is coarse for each state's own relaxation volume and dipole. ", "definitions": "Strain and stress are positive in tension. The conventional cell's a lies along x and its b in the plane of x and y, and tensors are listed as xx, yy, zz, yz, xz and xy. The elastic dipole is minus the formation energy's slope in the strain, with the atoms' chemical potentials fixed. The relaxation volume is that energy's slope in the pressure, where 1 Å³ is 6.24 meV/GPa. It's the crystal's change of volume at a fixed number of sites. An atom's listed neighbours are only its nearest, and may leave out bonds that are over about a tenth longer. So these volumes and the series leave out the new site that a vacancy's atom may take elsewhere, which its formation volume and enthalpy would include. The barrier is the saddle's energy over the lowest form's, which needn't lie beside it, and leaves out the defect's formation. The migration dipole is the saddle's less the mean over the lowest form's orientations, and a positive migration volume means that pressure raises the barrier. Under biaxial strain the crystal is a film on the named plane with a free face, and under uniaxial stress a bar along the named direction with free sides, both by linear elasticity. Slopes are for the printed orientation under each equivalent plane or direction. The series takes at each sign the one that lowers the energy most, as if the defect could turn, and does so for the form and the saddle separately, so it gives the easiest copy of this hop, which needn't be enough for long-range travel. The barrier's slopes hold only while a strain splits the lowest form's orientations by less than kT.", "notes": ["Another form lay within 0.15 eV of the lowest, and could fall below it under strain."], "host_crystal": {"space_group": "Fm-3m", "a_b_c_Å": {"PBEsol": [3.563, 3.563, 3.563], "r²SCAN": [3.576, 3.576, 3.576], "RPBE": [3.673, 3.673, 3.673]}, "volume_per_atom_Å3": {"PBEsol": 11.31, "r²SCAN": 11.43, "RPBE": 12.39}, "bulk_modulus_GPa": {"PBEsol": 168, "r²SCAN": 162, "RPBE": 124}, "elastic_constants_in_PBEsol_GPa": {"C11": 210, "C12": 148, "C44": 93}}, "lowest_form": {"structure_in_PBEsol": {"point_group_within_0.04_Å": "4mm", "in_words": "One Ni has 12 Cu at 2.50 to 2.51 Å, and lies on a site of Cu, which in the perfect crystal has 12 neighbours at a mean 2.52 Å. A site of Cu, which in the perfect crystal has 12 neighbours at a mean 2.52 Å, is empty, with 12 Cu at 2.48 to 2.49 Å from its middle.", "nearest_atoms_Å": ["Ni 1.78 0.00 0.00", "Cu -1.77 1.76 1.76", "Cu -1.77 -1.76 1.76", "Cu -1.77 1.76 -1.76", "Cu -1.77 -1.76 -1.76", "Cu -0.01 1.75 0.00", "Cu -0.01 0.00 1.75", "Cu -3.54 1.76 0.00", "Cu -3.54 0.00 1.76", "Cu -0.01 -1.75 0.00", "Cu -0.01 0.00 -1.75", "Cu -3.54 -1.76 0.00", "Cu -3.54 0.00 -1.76", "Cu 1.78 1.77 1.77", "Cu 1.78 -1.77 1.77", "Cu 1.78 1.77 -1.77", "Cu 1.78 -1.77 -1.77", "Cu 3.56 1.77 0.00", "Cu 3.56 0.00 1.77", "Cu 3.56 -1.77 0.00"]}, "Bader_charges_and_volumes_in_PBEsol": "Ni -0.08 e and 11.4 Å³", "elastic_dipole_eV": {"PBEsol": [-5.4, -5.4, -5.4, 0.0, 0.0, 0.0], "r²SCAN": [-5.2, -5.2, -5.2, 0.0, 0.0, 0.0], "RPBE": [-4.2, -4.2, -4.2, 0.0, 0.0, 0.0]}, "relaxation_volume_Å3": {"PBEsol": -5.2, "r²SCAN": -5.2, "RPBE": -5.4}}, "saddle": {"structure_in_PBEsol": {"point_group_within_0.04_Å": "mmm", "in_words": "One Ni lies between the sites, with 4 Cu at 2.32 Å. A site of Cu, which in the perfect crystal has 12 neighbours at a mean 2.52 Å, is empty, with 7 Cu at 2.40 to 2.48 Å and 4 Cu at 2.64 Å from its middle. A second has the same distances.", "nearest_atoms_Å": ["Ni 0.00 0.00 0.00", "Cu 0.91 -0.91 1.93", "Cu -0.91 0.91 1.93", "Cu 0.91 -0.91 -1.93", "Cu -0.91 0.91 -1.93", "Cu -2.56 0.83 0.00", "Cu -0.83 2.56 0.00", "Cu 2.56 -0.83 0.00", "Cu 0.83 -2.56 0.00", "Cu 2.63 2.63 0.00", "Cu -2.63 -2.63 0.00", "Cu -2.63 -0.88 1.77", "Cu 0.88 2.63 1.77", "Cu 2.63 0.88 1.77", "Cu -0.88 -2.63 1.77", "Cu -2.63 -0.88 -1.77", "Cu 0.88 2.63 -1.77", "Cu 2.63 0.88 -1.77", "Cu -0.88 -2.63 -1.77"]}, "Bader_charges_and_volumes_in_PBEsol": "Ni +0.02 e and 13.4 Å³", "elastic_dipole_eV": {"PBEsol": [-6.0, -6.0, 0.7, 0.0, 0.0, -0.2], "r²SCAN": [-5.7, -5.7, 0.8, 0.0, 0.0, 0.0], "RPBE": [-4.7, -4.7, 1.2, 0.0, 0.0, -0.2]}, "relaxation_volume_Å3": {"PBEsol": -3.6, "r²SCAN": -3.5, "RPBE": -3.5}}, "hop": {"largest_moves_between_its_ends": "Ni by (1.8, 1.8, 0.0) Å", "barrier_eV": {"PBEsol": 1.14, "r²SCAN": 1.14, "RPBE": 1.0}, "migration_dipole_eV": {"PBEsol": [-0.6, -0.6, 6.1, 0.0, 0.0, -0.2], "r²SCAN": [-0.4, -0.4, 6.0, 0.0, 0.0, 0.0], "RPBE": [-0.5, -0.5, 5.4, 0.0, 0.0, -0.2]}, "migration_volume_Å3": {"PBEsol": 1.6, "r²SCAN": 1.7, "RPBE": 1.9}, "slopes_of_the_barrier": {"meV_per_%_of_biaxial_strain": {"(1 1 1), (1 1 -1)": {"PBEsol": -23, "r²SCAN": -22, "RPBE": -21}, "(1 -1 -1), (1 -1 1)": {"PBEsol": -19, "r²SCAN": -22, "RPBE": -18}}, "meV_per_%_of_strain_under_uniaxial_stress": {"[1 0 0], [0 1 0]": {"PBEsol": 29, "r²SCAN": 28, "RPBE": 25}, "[0 0 1]": {"PBEsol": -66, "r²SCAN": -64, "RPBE": -57}}}, "classical_rates_with_an_assumed_prefactor_of_1e13_per_s": {"at_400_°C": {"log10_of_hops_per_s": {"PBEsol": 4.5, "r²SCAN": 4.5, "RPBE": 5.5}, "factor_at_1_GPa_of_pressure": {"PBEsol": 0.84, "r²SCAN": 0.83, "RPBE": 0.81}, "range_of_the_methods_in_decades": 1.0}}}, "agreement_of_the_methods": "Each of the defect's volumes and slopes has 3 methods. Of the 7 that aren't close to zero, they agree on every sign, and their range is a median 13% of the largest size.", "series_in_PBEsol": {"hydrostatic_pressure": {"volume_change_%": [-1.5, 0.0, 1.5], "pressure_GPa": [2.62, 0.0, -2.42], "lowest_form": {"mean_distance_from_Ni_to_its_12_nearest_Cu_Å": [2.492, 2.504, 2.515], "mean_distance_from_an_empty_site_of_Cu_to_its_neighbours_Å": [2.472, 2.488, 2.504]}, "saddle": {"mean_distance_from_Ni_to_its_4_nearest_Cu_Å": [2.309, 2.32, 2.332], "mean_distance_from_an_empty_site_of_Cu_to_its_neighbours_less_any_that_has_left_its_site_Å": [2.508, 2.522, 2.535]}, "barrier_eV": [1.162, 1.137, 1.112]}, "biaxial_strain_on_(1 1 1)_unless_another_is_named": {"strain_%": [-2.0, -1.0, 0.0, 1.0, 2.0], "stress_GPa": [-7.39, -3.45, 0.0, 3.0, 5.59], "volume_change_per_unit_strain": 1.28, "lowest_form": {"mean_distance_from_Ni_to_its_12_nearest_Cu_Å": [2.484, 2.494, 2.504, 2.514, 2.524], "mean_distance_from_an_empty_site_of_Cu_to_its_neighbours_Å": [2.461, 2.475, 2.488, 2.501, 2.515]}, "saddle": {"plane": ["(1 -1 -1)", "(1 -1 -1)", null, "(1 1 1)", "(1 1 1)"], "mean_distance_from_Ni_to_its_4_nearest_Cu_Å": [2.306, 2.313, 2.32, 2.333, 2.346], "mean_distance_from_an_empty_site_of_Cu_to_its_neighbours_less_any_that_has_left_its_site_Å": [2.5, 2.511, 2.522, 2.535, 2.548]}, "barrier_eV": [1.176, 1.156, 1.137, 1.108, 1.069]}, "uniaxial_stress_along_[1 0 0]_unless_another_is_named": {"strain_%": [-1.0, 0.0, 1.0], "stress_GPa": [-0.84, 0.0, 0.92], "volume_change_per_unit_strain": 0.17, "lowest_form": {"mean_distance_from_Ni_to_its_12_nearest_Cu_Å": [2.502, 2.504, 2.505], "mean_distance_from_an_empty_site_of_Cu_to_its_neighbours_Å": [2.486, 2.488, 2.49]}, "saddle": {"direction": ["[1 0 0]", null, "[0 0 1]"], "mean_distance_from_Ni_to_its_4_nearest_Cu_Å": [2.322, 2.32, 2.327], "mean_distance_from_an_empty_site_of_Cu_to_its_neighbours_less_any_that_has_left_its_site_Å": [2.52, 2.522, 2.523]}, "barrier_eV": [1.105, 1.137, 1.071]}}, "run_times": ["PBEsol relaxation and search for lower states of the perfect supercell, in the DFT code (108 atoms): 77 s on 16 vCPUs (AMD EPYC).", "PBEsol relaxation and search for lower states, in the DFT code (107 atoms): 256 s on 16 vCPUs (AMD EPYC).", "PBEsol relaxations and searches for lower states under strain of the perfect supercell, in the DFT code, 5 runs (108 atoms): 120 to 403 s each on 16 vCPUs (AMD EPYC).", "PBEsol relaxations and searches for lower states under strain, in the DFT code, 2 runs (107 atoms): 567 to 764 s each on 16 vCPUs (AMD EPYC).", "PBEsol relaxations and searches for lower states under strain, in the DFT code, in which at least one calculation stopped for want of memory (107 atoms): 614 s on 16 vCPUs (AMD EPYC).", "PBEsol relaxations and searches for lower states under strain, in the DFT code (107 atoms): 1,291 s on 32 vCPUs (AMD EPYC).", "PBEsol saddle search, in the DFT code (107 atoms): 906 s on 16 vCPUs (AMD EPYC).", "PBEsol saddle search and search for lower states, in the DFT code (107 atoms): 310 s on 16 vCPUs (AMD EPYC).", "PBEsol saddle searches and searches for lower states under strain, in the DFT code, 3 runs (107 atoms): 1,021 to 2,612 s each on 16 vCPUs (AMD EPYC, Intel Xeon).", "r²SCAN relaxation and search for lower states of the perfect supercell, in the DFT code (108 atoms): 145 s on 16 vCPUs (AMD EPYC).", "r²SCAN relaxation and search for lower states, in the DFT code (107 atoms): 555 s on 16 vCPUs (AMD EPYC).", "r²SCAN saddle search and search for lower states, in the DFT code (107 atoms): 722 s on 16 vCPUs (AMD EPYC).", "RPBE relaxation and search for lower states of the perfect supercell, in the DFT code (108 atoms): 75 s on 16 vCPUs (AMD EPYC).", "RPBE relaxation and search for lower states, in the DFT code (107 atoms): 333 s on 16 vCPUs (AMD EPYC).", "RPBE saddle search and search for lower states, in the DFT code (107 atoms): 462 s on 16 vCPUs (AMD EPYC)."]}